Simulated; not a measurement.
{"formula": "SrNi5Zn7", "space_group": "Imm2", "property": "relaxed structure and formation energy", "method": {"name": "r²SCAN", "program": "dft", "known_error": "On alloys and other crystals with few anions or none in our tests, it missed measured formation enthalpies by 0.05 eV per atom and volumes by 1.5% on average. Its competing phases and elements may have used any of our builds. Put on one zero, their energies agreed within 0.13 meV per atom in nine of ten, but about one magnetic run in fifty ended in another state."}, "notes": ["A learned potential took the relaxation's first steps, and DFT finished it. No distortion of lower symmetry was looked for, except any that an order of spins or orbitals brings, so the crystal may be unstable against one.", "The hull is built from a list of measured and predicted phases of these elements, in the same method. Most of those were relaxed by a learned potential and then loosely by DFT, which in a few left the potential's cell as it was.", "In our tests the cohesive energies of 22 transition metals missed by 0.4 eV per atom on average, and a compound carries its elements' errors in proportion.", "The states at the Fermi level are averaged over about 0.1 eV.", "A label such as Ni1 counts that element's sites, in the structure's order.", "The formation energy is relative to fcc Sr (ferromagnetic in r²SCAN, unlike the real metal; the moments lower that metal by about 8 meV per Sr atom), ferromagnetic fcc Ni and hcp Zn.", "Our list of phases has no other structure of this formula, so none was compared."], "values": {"formation_energy_eV_per_atom": -0.201, "energy_above_hull_meV_per_atom": 58, "cohesive_energy_eV_per_atom": 2.92, "band_gap_eV": 0.0, "states_at_fermi_level_per_eV_per_atom": 0.39, "unenhanced_sommerfeld_coefficient_mJ_per_K2_per_mol_of_atoms": 0.91, "density_g_per_cm3": 7.71, "volume_Å3_per_atom": 13.9, "magnetic_order": "none", "dimensions_of_bonding": 3, "is_polar": true, "nearest_neighbours_Å": {"Ni–Zn": 2.45, "Ni–Ni": 2.48, "Sr–Zn": 2.87}, "neighbours": {"Sr": "10 Zn at 2.87 to 3.22 Å and 10 Ni (2 at 3.17, 4 at 3.22 and 4 at 3.30 Å)", "Ni1": "4 Ni at 2.49 Å, 6 Zn (2 at 2.50, 2 at 2.66 and 2 at 2.75 Å) and 2 Sr at 3.17 Å [distorted icosahedron]", "Ni2": "7 Zn at 2.45 to 2.66 Å, 3 Ni (1 at 2.48, 1 at 2.49 and 1 at 2.51 Å) and 2 Sr at 3.22 and 3.30 Å [icosahedron]", "Zn1": "4 Ni at 2.59 Å, 9 Zn (5 at 2.65 to 2.70 and 4 at 3.15 Å) and 1 Sr at 2.96 Å", "Zn2": "6 Ni (4 at 2.61 and 2 at 2.66 Å), 7 Zn (1 at 2.65, 2 at 2.72 and 4 at 3.07 Å) and 1 Sr at 2.87 Å", "Zn3": "4 Ni at 2.47 Å, 6 Zn (2 at 2.66, 2 at 2.68 and 2 at 2.78 Å) and 2 Sr at 3.22 Å [distorted icosahedron]", "Zn4": "5 Ni (2 at 2.45, 2 at 2.49 and 1 at 2.75 Å), 5 Zn (1 at 2.70, 3 at 2.72 and 1 at 2.78 Å) and 2 Sr at 3.14 Å [distorted icosahedron]", "Zn5": "5 Ni (1 at 2.50, 2 at 2.54 and 2 at 2.66 Å), 8 Zn (4 at 2.60 to 2.72 and 4 at 3.07 to 3.15 Å) and 1 Sr at 2.98 Å"}, "lowest_mixture_of_other_formulas": [{"formula": "NiZn", "space_group": "P4/mmm", "share_of_atoms": 0.538, "formation_energy_eV_per_atom": -0.254, "structure_is_from": "the Materials Project"}, {"formula": "SrNi2Zn3", "space_group": "Cmcm", "share_of_atoms": 0.346, "formation_energy_eV_per_atom": -0.267, "structure_is_from": "OQMD"}, {"formula": "SrZn5", "space_group": "Pnma", "share_of_atoms": 0.115, "formation_energy_eV_per_atom": -0.26, "structure_is_from": "the Materials Project"}], "energy_above_that_mixture_meV_per_atom": 58}, "structure": {"cell": {"a": 4.989, "b": 8.546, "c": 8.477}, "sites": [["Sr", "2a", 0, 0, 0], ["Ni", "2b", 0, 0.5, 0.2689], ["Ni", "8e", 0.2483, 0.2509, 0.757], ["Zn", "2a", 0, 0, 0.3489], ["Zn", "2a", 0, 0, 0.661], ["Zn", "2b", 0, 0.5, 0.741], ["Zn", "4d", 0, 0.2769, 0.5031], ["Zn", "4d", 0, 0.3481, 0.0169]], "relaxed_in": "r²SCAN", "before_relaxation": {"source": "a calculated one from the Alexandria database", "space_group": "Imm2", "cell": {"a": 5.066, "b": 8.664, "c": 8.59}, "sites": [["Sr", "2a", 0, 0, 0], ["Ni", "2b", 0, 0.5, 0.2698], ["Ni", "8e", 0.2479, 0.2507, 0.7563], ["Zn", "2a", 0, 0, 0.3488], ["Zn", "2a", 0, 0, 0.661], ["Zn", "2b", 0, 0.5, 0.7395], ["Zn", "4d", 0, 0.2799, 0.502], ["Zn", "4d", 0, 0.3479, 0.0164]]}}, "notes_on_the_results": {"notes": ["No lower state came from starting with parallel or opposed spins."]}, "run_times": {"relaxation_and_ground_state": ["The learned potential PET-OMat, first guess at the structure, which DFT may not use (13 atoms): 18 s on 4 vCPUs (AMD EPYC).", "r²SCAN single point, 6 runs (13 atoms): from 21 s (45 k-points, spin-polarised) to 44 s (180 k-points, spin-polarised, light settings) on 4 vCPUs (Intel Xeon), summing to 3.1 min.", "r²SCAN single point, 5 runs: from 11 s (13 atoms, 500 k-points) to 28 s (13 atoms, 180 k-points, spin-polarised, light settings) on 16 vCPUs, summing to 1.7 min.", "r²SCAN relaxation (13 atoms, 256 k-points, 6 steps): 15 s on 16 vCPUs (AMD EPYC).", "r²SCAN single point with band energies (13 atoms, 256 k-points, bands at 228 k-points): 28 s on 16 vCPUs (AMD EPYC).", "Together these used 52 vCPU-minutes."]}}